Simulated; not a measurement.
{"material": "InP/Hg₀.₅Mg₀.₅S₀.₈₇₅Se₀.₁₂₅ on InP(110)", "family": "junctions between semiconductors of different families", "design": {"substrate": "InP", "face": "110", "first": "InP", "second": "Hg0.5Mg0.5S0.875Se0.125"}, "junction": "InP/Hg₀.₅Mg₀.₅S₀.₈₇₅Se₀.₁₂₅ on InP(110)", "substrate": "InP", "face": "110", "method": "VASP. Each layer is strained to the substrate's lattice and relaxed in r²SCAN+rVV10. Its band edges are HSE06's, plus the shift that spin–orbit coupling gives the valence edge in r²SCAN. A superlattice of the two, relaxed in r²SCAN, lines them up. An alloy's conduction edge is the centre of its lowest unfolded valley. Its valence edge comes from the centre of its cell's three top levels, split again by the standard three-band formula, with its parents' calculated splitting under this strain and the cell's own strength of spin–orbit coupling.", "check_against_measurements": {"summary": "Against 14 measured junctions between families, the barrier for holes missed by 0.38 eV on average and by up to 0.75. Ten have germanium or its tin alloy as one side, six of them from one laboratory, and all ten steps came out too large in size. Only two join a III–V to a II–VI, and both came out about 0.2 eV too small. The other two, with silicon and copper chloride, came out 0.6 eV too small, and silicon-rich layers were left out of these rules after that was seen. Ten were measured on (001), where the offset depends on the interface's make-up, and all were calculated on (110). Barriers for electrons missed by 0.34 on average, their changes were no better than predicting none, and the gaps weren't scored.", "properties": {"barrier for holes": {"bar": "missed, with values 0.38 eV off on average against a bar of 0.34, though its error in a change is 0.17 where predicting no change has 0.49", "least_change_taken_as_resolved": "0.65 eV"}}, "failed": {"barrier for electrons": "an error in a change of 0.34 eV, against a bar of 0.17 and 0.33 for predicting no change"}}, "limits": "The atoms are at rest and the interfaces abrupt. Each layer is taken as coherent and uniform, whether or not it could be grown so. This method's gaps are mostly too small, by up to about 0.3 eV in cubic III–V compounds, 0.5 in cubic II–VI ones and 0.9 in ZnO, so it can close a narrow gap that is really open. Real interfaces between families mix and dope each other, which is left out. Against the centre of the top levels in cells of 256 atoms, in r²SCAN without spin–orbit coupling, an alloy's valence edge was mostly within 0.04 eV, but up to 0.12 too low in alloys of very unlike anions, whose highest, partly localised level lay up to 0.18 above it. The small cell also mixes the valleys, so the conduction edge can lie 0.3 eV above the cell's lowest level, and is then uncertain by about 0.1.", "definition": "A barrier is the step in energy that a carrier meets in passing from the first layer into the second, as the mean of the superlattice's two interfaces. For electrons it is the second layer's conduction edge less the first's, and for holes the first layer's valence edge less the second's.", "barriers_eV": {"HSE06": {"electrons": -0.204, "holes": 0.653}, "HSE06 with spin–orbit coupling": {"electrons": -0.204, "holes": 0.671}}, "alignment_as_calculated": "of type II, with electrons in the second layer and holes in the first, whose edges lie 1.18 eV apart, though its smaller barrier is near enough to zero for the method's error to change the type", "first_layer": {"material": "InP", "cell": "four atoms", "unstrained_a_by_Vegards_law_A": 5.885, "mean_strain_in_plane_percent": 0.0, "strain_along_growth_axis_percent": -0.0, "mean_tensile_stress_in_plane_GPa": -0.0, "mean_bond_lengths_A": {"In–P": 2.548}, "band_gap_eV": {"HSE06": 1.411, "HSE06 with spin–orbit coupling": 1.384}, "HSE06_valleys_above_conduction_edge_eV": {"Γ": [0.0], "L": [0.81, 0.81, 0.81, 0.81], "X": [0.97, 0.97, 0.97], "Δ": [1.04, 1.04, 1.04]}, "r2SCAN_splitting_of_top_two_valence_bands_eV": 0.0, "structure_before_relaxing": {"cell_A": [[4.161, 0.0, 0.0], [0.0, 5.885, 0.0], [0.0, 0.0, 4.161]], "symbols": ["In", "P", "In", "P"], "positions_A": [[0.0, 0.0, 1.04], [0.0, 1.471, 3.121], [2.081, 2.942, 3.121], [2.081, 4.414, 1.04]]}, "structure_after_relaxing": {"cell_A": [[4.161, 0.0, 0.0], [0.0, 5.885, 0.0], [0.0, 0.0, 4.161]], "symbols": ["In", "P", "In", "P"], "positions_A": [[0.0, 0.0, 1.04], [0.0, 1.471, 3.121], [2.081, 2.942, 3.121], [2.081, 4.414, 1.04]]}}, "second_layer": {"material": "Hg0.5Mg0.5S0.875Se0.125", "cell": "one special quasirandom structure of 32 atoms", "unstrained_a_by_Vegards_law_A": 5.812, "mean_strain_in_plane_percent": 1.26, "strain_along_growth_axis_percent": -1.42, "mean_tensile_stress_in_plane_GPa": 1.2, "mean_bond_lengths_A": {"Hg–S": 2.573, "Hg–Se": 2.655, "Mg–S": 2.462, "Mg–Se": 2.552}, "band_gap_eV": {"HSE06": 1.861, "HSE06 with spin–orbit coupling": 1.852}, "HSE06_valleys_above_conduction_edge_eV": {"Γ": [0.0], "L": [1.51, 1.54, 1.64, 1.63], "X": [2.27, 2.28, 2.29], "Δ": [2.36, 2.37, 2.33]}, "splitting_of_top_two_valence_bands_from_its_parents_under_this_strain_eV": 0.076, "small_cells_own_highest_level_above_the_valence_edge_eV": 0.036, "structure_before_relaxing": {"cell_A": [[8.323, 0.0, 0.0], [0.0, 11.77, 0.0], [0.0, 0.0, 8.158]], "symbols": ["Hg", "S", "Hg", "S", "Mg", "S", "Hg", "S", "Hg", "S", "Mg", "Se", "Hg", "S", "Hg", "S", "Mg", "S", "Mg", "S", "Mg", "Se", "Hg", "S", "Hg", "S", "Mg", "S", "Mg", "S", "Mg", "S"], "positions_A": [[0.0, 0.0, 1.02], [0.0, 1.471, 3.059], [2.081, 2.942, 3.059], [2.081, 4.414, 1.02], [0.0, 0.0, 5.099], [0.0, 1.471, 7.138], [2.081, 2.942, 7.138], [2.081, 4.414, 5.099], [0.0, 5.885, 1.02], [0.0, 7.356, 3.059], [2.081, 8.828, 3.059], [2.081, 10.299, 1.02], [0.0, 5.885, 5.099], [0.0, 7.356, 7.138], [2.081, 8.828, 7.138], [2.081, 10.299, 5.099], [4.161, 0.0, 1.02], [4.161, 1.471, 3.059], [6.242, 2.942, 3.059], [6.242, 4.414, 1.02], [4.161, 0.0, 5.099], [4.161, 1.471, 7.138], [6.242, 2.942, 7.138], [6.242, 4.414, 5.099], [4.161, 5.885, 1.02], [4.161, 7.356, 3.059], [6.242, 8.828, 3.059], [6.242, 10.299, 1.02], [4.161, 5.885, 5.099], [4.161, 7.356, 7.138], [6.242, 8.828, 7.138], [6.242, 10.299, 5.099]]}, "structure_after_relaxing": {"cell_A": [[8.323, 0.0, 0.0], [0.0, 11.77, 0.0], [0.0, 0.0, 8.102]], "symbols": ["Hg", "S", "Hg", "S", "Mg", "S", "Hg", "S", "Hg", "S", "Mg", "Se", "Hg", "S", "Hg", "S", "Mg", "S", "Mg", "S", "Mg", "Se", "Hg", "S", "Hg", "S", "Mg", "S", "Mg", "S", "Mg", "S"], "positions_A": [[-0.087, -0.01, 1.048], [-0.075, 1.5, 3.139], [2.119, 2.848, 3.064], [2.083, 4.45, 1.038], [-0.01, -0.072, 5.038], [-0.025, 1.407, 7.01], [2.026, 2.934, 7.077], [2.126, 4.516, 5.05], [-0.013, 5.922, 1.021], [-0.027, 7.508, 3.046], [2.082, 8.735, 3.124], [2.14, 10.302, 1.108], [-0.044, 5.877, 5.043], [-0.065, 7.458, 7.072], [2.131, 8.813, 7.02], [2.071, 10.366, 4.952], [4.255, -0.028, 1.1], [4.276, 1.43, 3.061], [6.243, 2.93, 3.057], [6.254, 4.383, 1.077], [4.175, -0.122, 4.972], [4.153, 1.344, 7.066], [6.253, 2.965, 7.046], [6.152, 4.457, 4.966], [4.188, 5.934, 1.034], [4.175, 7.438, 3.138], [6.228, 8.827, 3.066], [6.162, 10.211, 1.031], [4.162, 5.902, 5.051], [4.271, 7.375, 7.008], [6.239, 8.878, 7.064], [6.254, 10.301, 5.047]]}}, "superlattice_before_relaxing": {"cell_A": [[8.323, 0.0, 0.0], [0.0, 11.77, 0.0], [0.0, 0.0, 32.85]], "symbols": ["In", "P", "In", "P", "In", "P", "In", "P", "In", "P", "In", "P", "In", "P", "In", "P", "In", "P", "In", "P", "In", "P", "In", "P", "In", "P", "In", "P", "In", "P", "In", "P", "In", "P", "In", "P", "In", "P", "In", "P", "In", "P", "In", "P", "In", "P", "In", "P", "In", "P", "In", "P", "In", "P", "In", "P", "In", "P", "In", "P", "In", "P", "In", "P", "Hg", "S", "Hg", "S", "Mg", "S", "Hg", "S", "Hg", "S", "Mg", "Se", "Hg", "S", "Hg", "S", "Mg", "S", "Mg", "S", "Mg", "Se", "Hg", "S", "Hg", "S", "Mg", "S", "Mg", "S", "Mg", "S", "Hg", "S", "Hg", "S", "Mg", "S", "Hg", "S", "Hg", "S", "Mg", "Se", "Hg", "S", "Hg", "S", "Mg", "S", "Mg", "S", "Mg", "Se", "Hg", "S", "Hg", "S", "Mg", "S", "Mg", "S", "Mg", "S"], "positions_A": [[0.0, 0.0, 1.04], [0.0, 1.471, 3.121], [2.081, 2.942, 3.121], [2.081, 4.414, 1.04], [0.0, 0.0, 5.202], [0.0, 1.471, 7.282], [2.081, 2.942, 7.282], [2.081, 4.414, 5.202], [0.0, 0.0, 9.363], [0.0, 1.471, 11.444], [2.081, 2.942, 11.444], [2.081, 4.414, 9.363], [0.0, 0.0, 13.524], [0.0, 1.471, 15.605], [2.081, 2.942, 15.605], [2.081, 4.414, 13.524], [0.0, 5.885, 1.04], [0.0, 7.356, 3.121], [2.081, 8.828, 3.121], [2.081, 10.299, 1.04], [0.0, 5.885, 5.202], [0.0, 7.356, 7.282], [2.081, 8.828, 7.282], [2.081, 10.299, 5.202], [0.0, 5.885, 9.363], [0.0, 7.356, 11.444], [2.081, 8.828, 11.444], [2.081, 10.299, 9.363], [0.0, 5.885, 13.524], [0.0, 7.356, 15.605], [2.081, 8.828, 15.605], [2.081, 10.299, 13.524], [4.161, 0.0, 1.04], [4.161, 1.471, 3.121], [6.242, 2.942, 3.121], [6.242, 4.414, 1.04], [4.161, 0.0, 5.202], [4.161, 1.471, 7.282], [6.242, 2.942, 7.282], [6.242, 4.414, 5.202], [4.161, 0.0, 9.363], [4.161, 1.471, 11.444], [6.242, 2.942, 11.444], [6.242, 4.414, 9.363], [4.161, 0.0, 13.524], [4.161, 1.471, 15.605], [6.242, 2.942, 15.605], [6.242, 4.414, 13.524], [4.161, 5.885, 1.04], [4.161, 7.356, 3.121], [6.242, 8.828, 3.121], [6.242, 10.299, 1.04], [4.161, 5.885, 5.202], [4.161, 7.356, 7.282], [6.242, 8.828, 7.282], [6.242, 10.299, 5.202], [4.161, 5.885, 9.363], [4.161, 7.356, 11.444], [6.242, 8.828, 11.444], [6.242, 10.299, 9.363], [4.161, 5.885, 13.524], [4.161, 7.356, 15.605], [6.242, 8.828, 15.605], [6.242, 10.299, 13.524], [8.235, 11.76, 17.694], [8.248, 1.5, 19.785], [2.119, 2.848, 19.709], [2.083, 4.45, 17.683], [8.313, 11.698, 21.684], [8.298, 1.407, 23.655], [2.026, 2.934, 23.723], [2.126, 4.516, 21.695], [8.31, 5.922, 17.667], [8.296, 7.508, 19.691], [2.082, 8.735, 19.769], [2.14, 10.302, 17.753], [8.279, 5.877, 21.689], [8.257, 7.458, 23.717], [2.131, 8.813, 23.666], [2.071, 10.366, 21.598], [4.255, 11.742, 17.745], [4.276, 1.43, 19.706], [6.243, 2.93, 19.703], [6.254, 4.383, 17.723], [4.175, 11.648, 21.617], [4.153, 1.344, 23.711], [6.253, 2.965, 23.691], [6.152, 4.457, 21.612], [4.188, 5.934, 17.679], [4.175, 7.438, 19.783], [6.228, 8.827, 19.712], [6.162, 10.211, 17.676], [4.162, 5.902, 21.696], [4.271, 7.375, 23.653], [6.239, 8.878, 23.71], [6.254, 10.301, 21.693], [8.235, 11.76, 25.796], [8.248, 1.5, 27.887], [2.119, 2.848, 27.811], [2.083, 4.45, 25.785], [8.313, 11.698, 29.786], [8.298, 1.407, 31.757], [2.026, 2.934, 31.825], [2.126, 4.516, 29.798], [8.31, 5.922, 25.769], [8.296, 7.508, 27.794], [2.082, 8.735, 27.872], [2.14, 10.302, 25.856], [8.279, 5.877, 29.791], [8.257, 7.458, 31.82], [2.131, 8.813, 31.768], [2.071, 10.366, 29.7], [4.255, 11.742, 25.847], [4.276, 1.43, 27.808], [6.243, 2.93, 27.805], [6.254, 4.383, 25.825], [4.175, 11.648, 29.719], [4.153, 1.344, 31.814], [6.253, 2.965, 31.794], [6.152, 4.457, 29.714], [4.188, 5.934, 25.782], [4.175, 7.438, 27.885], [6.228, 8.827, 27.814], [6.162, 10.211, 25.778], [4.162, 5.902, 29.798], [4.271, 7.375, 31.756], [6.239, 8.878, 31.812], [6.254, 10.301, 29.795]]}, "superlattice_after_relaxing": {"cell_A": [[8.323, 0.0, 0.0], [0.0, 11.77, 0.0], [0.0, 0.0, 32.85]], "symbols": ["In", "P", "In", "P", "In", "P", "In", "P", "In", "P", "In", "P", "In", "P", "In", "P", "In", "P", "In", "P", "In", "P", "In", "P", "In", "P", "In", "P", "In", "P", "In", "P", "In", "P", "In", "P", "In", "P", "In", "P", "In", "P", "In", "P", "In", "P", "In", "P", "In", "P", "In", "P", "In", "P", "In", "P", "In", "P", "In", "P", "In", "P", "In", "P", "Hg", "S", "Hg", "S", "Mg", "S", "Hg", "S", "Hg", "S", "Mg", "Se", "Hg", "S", "Hg", "S", "Mg", "S", "Mg", "S", "Mg", "Se", "Hg", "S", "Hg", "S", "Mg", "S", "Mg", "S", "Mg", "S", "Hg", "S", "Hg", "S", "Mg", "S", "Hg", "S", "Hg", "S", "Mg", "Se", "Hg", "S", "Hg", "S", "Mg", "S", "Mg", "S", "Mg", "Se", "Hg", "S", "Hg", "S", "Mg", "S", "Mg", "S", "Mg", "S"], "positions_A": [[-0.058, 0.011, 1.046], [-0.003, 1.556, 3.08], [2.079, 3.03, 3.124], [2.069, 4.536, 1.077], [-0.001, 0.096, 5.18], [0.0, 1.564, 7.267], [2.082, 3.033, 7.297], [2.083, 4.494, 5.212], [-0.002, 0.092, 9.347], [-0.0, 1.563, 11.426], [2.081, 3.036, 11.455], [2.08, 4.51, 9.373], [-0.001, 0.094, 13.509], [-0.01, 1.592, 15.556], [2.128, 2.97, 15.601], [2.081, 4.495, 13.549], [-0.007, 5.985, 1.083], [-0.008, 7.46, 3.147], [2.08, 8.906, 3.162], [2.076, 10.397, 1.121], [0.002, 5.965, 5.207], [0.001, 7.451, 7.277], [2.082, 8.921, 7.29], [2.085, 10.401, 5.222], [-0.001, 5.981, 9.355], [-0.0, 7.45, 11.431], [2.079, 8.924, 11.443], [2.08, 10.393, 9.366], [-0.003, 5.963, 13.497], [-0.009, 7.449, 15.549], [2.087, 8.867, 15.535], [2.088, 10.406, 13.516], [4.217, -0.015, 1.109], [4.169, 1.565, 3.108], [6.248, 3.035, 3.14], [6.257, 4.511, 1.072], [4.164, 0.105, 5.203], [4.162, 1.564, 7.291], [6.242, 3.033, 7.299], [6.242, 4.501, 5.22], [4.163, 0.089, 9.369], [4.159, 1.563, 11.446], [6.24, 3.031, 11.454], [6.242, 4.508, 9.375], [4.16, 0.132, 13.555], [4.168, 1.481, 15.696], [6.191, 2.987, 15.587], [6.236, 4.502, 13.539], [4.171, 5.951, 1.052], [4.171, 7.453, 3.108], [6.245, 8.948, 3.1], [6.245, 10.264, 0.942], [4.162, 5.971, 5.185], [4.162, 7.448, 7.265], [6.242, 8.922, 7.276], [6.24, 10.398, 5.198], [4.162, 5.98, 9.347], [4.159, 7.453, 11.425], [6.241, 8.923, 11.454], [6.242, 10.387, 9.366], [4.159, 5.966, 13.49], [4.167, 7.425, 15.564], [6.233, 8.891, 15.576], [6.233, 10.408, 13.534], [8.247, 11.908, 17.532], [8.233, 1.383, 19.825], [2.099, 2.716, 19.736], [2.086, 4.351, 17.707], [8.304, 11.582, 21.703], [8.298, 1.292, 23.666], [2.022, 2.828, 23.717], [2.136, 4.413, 21.691], [8.313, 5.934, 17.489], [8.305, 7.399, 19.664], [2.084, 8.64, 19.772], [2.114, 10.26, 17.752], [8.292, 5.783, 21.661], [8.257, 7.35, 23.713], [2.13, 8.711, 23.656], [2.078, 10.272, 21.589], [4.239, 11.725, 17.708], [4.282, 1.33, 19.718], [6.248, 2.827, 19.717], [6.242, 4.31, 17.742], [4.192, 11.545, 21.616], [4.154, 1.237, 23.706], [6.254, 2.86, 23.691], [6.159, 4.358, 21.612], [4.176, 5.977, 17.561], [4.173, 7.34, 19.802], [6.232, 8.708, 19.729], [6.19, 10.209, 17.737], [4.171, 5.795, 21.701], [4.266, 7.258, 23.662], [6.231, 8.749, 23.709], [6.254, 10.183, 21.7], [8.237, 11.632, 25.798], [8.24, 1.383, 27.888], [2.117, 2.721, 27.808], [2.079, 4.338, 25.787], [8.314, 11.598, 29.781], [8.315, 1.339, 31.746], [2.01, 3.007, 32.006], [2.14, 4.389, 29.783], [8.316, 5.83, 25.776], [8.294, 7.414, 27.812], [2.083, 8.635, 27.892], [2.146, 10.183, 25.863], [8.297, 5.728, 29.761], [8.287, 7.362, 31.826], [2.117, 8.962, 31.982], [2.074, 10.261, 29.715], [4.251, 11.635, 25.835], [4.284, 1.315, 27.795], [6.245, 2.818, 27.799], [6.261, 4.276, 25.829], [4.177, 11.542, 29.698], [4.149, 1.353, 31.725], [6.28, 3.025, 31.962], [6.151, 4.341, 29.705], [4.186, 5.818, 25.796], [4.174, 7.337, 27.899], [6.22, 8.721, 27.79], [6.151, 10.097, 25.763], [4.163, 5.781, 29.785], [4.211, 7.297, 31.756], [6.234, 8.744, 31.745], [6.254, 10.195, 29.764]]}, "run_times": ["r²SCAN+rVV10 relaxation of a strained layer in VASP, 2 runs (4 to 32 atoms): 53 to 2,601 s each on 16 vCPUs (Intel Xeon).", "r²SCAN and HSE06 levels of a strained layer in VASP, 2 runs (4 to 32 atoms): 90 to 1,276 s each on 16 vCPUs (AMD EPYC, Intel Xeon).", "r²SCAN levels of a strained layer, without and with spin–orbit coupling, in VASP, 2 runs (4 to 32 atoms): 52 to 857 s each on 16 vCPUs (AMD EPYC, Intel Xeon).", "r²SCAN relaxation of the superlattice in VASP (128 atoms): 3,083 s on 60 vCPUs (AMD EPYC)."]}